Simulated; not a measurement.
{"formula": "La2CoZnIn", "space_group": "P4/mmm", "property": "plasma frequency and Fermi velocity", "method": {"name": "r²SCAN", "program": "The DFT code and BoltzTraP2 26.3.1", "known_error": "In our tests on 28 metals, its plasma frequencies missed the measured ones by 13% in the median and were mostly too high, most of all in the magnets Fe and FeSn, at 1.7 and 2.6 times the measured."}, "notes": ["BoltzTraP2 interpolated the bands from 165 irreducible k-points. The sums over the Fermi surface are at 300 K, without spin–orbit coupling. The plasma frequency is Drude's, unscreened. All electrons are taken to have one mean free path λ, which isn't calculated. Correlations that make electrons heavier are left out.", "The remaining notes are on the crystal's structure and ground state.", "r²SCAN puts the magnetic metals Cr, Fe and Co too low in energy beside many of their compounds, so one that has been made can seem unstable, most of all where that element is among its competing phases."], "values": {"plasma_frequency_eV": 3.89, "rms_fermi_velocity_1e5_m_per_s": 4.9, "resistivity_times_mean_free_path_1e-16_ohm_m2": 17.5, "lowest_plasma_frequency_eV": 3.68, "highest_plasma_frequency_eV": 3.99, "resistivity_times_mean_free_path_along_best_axis_1e-16_ohm_m2": 16.8, "resistivity_times_mean_free_path_along_worst_axis_1e-16_ohm_m2": 19.0}, "structure": {"cell": {"a": 5.185, "c": 4.761}, "sites": [["La", "2e", 0, 0.5, 0.5], ["Co", "1b", 0, 0, 0.5], ["Zn", "1a", 0, 0, 0], ["In", "1c", 0.5, 0.5, 0]], "relaxed_in": "r²SCAN", "starting_structure": "a calculated one from the Alexandria database"}, "ground_state": {"method": "r²SCAN", "program": "dft", "energy_above_hull_meV_per_atom": 147, "magnetic_order": "none"}, "notes_on_the_results": {"notes": ["The plasma frequency is 3.99 eV in the ab plane and 3.68 along c, with a root mean square of 3.89. On their own k-mesh, these sums have 0.62 states per eV and atom at the Fermi level.", "The resistivity times λ is 16.8 × 10⁻¹⁶ Ω m² in the ab plane and 19.0 along c, with a harmonic mean of 17.5."]}, "run_times": {"this_property": ["r²SCAN single point with band energies, 3 runs (5 atoms, 360 k-points): from 11 s (bands at 70 k-points) to 20 s (bands at 320 k-points) on 4 vCPUs (AMD EPYC), summing to 42 s.", "BoltzTraP2, band interpolation and Boltzmann transport, 2 runs (5 atoms, 6 bands): 5 s (70 irreducible k-points) and 5 s (165 irreducible k-points) on 4 vCPUs (AMD EPYC).", "Together these used 3.5 vCPU-minutes."]}}